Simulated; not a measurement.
{"formula": "Sr2Pd5Si4", "space_group": "Cmce", "property": "optical response and colour of a metal", "method": {"name": "r²SCAN", "program": "dft", "known_error": "In our tests on 21 metals, its reflectance near 633 nm missed the measured one by 4 percentage points in the median, but by 19 to 28 in copper, TiN and AuAl₂, and in an earlier test by 38 in VN."}, "notes": ["The spectrum is that of independent particles, without local fields or spin–orbit coupling. The free electrons' damping isn't calculated, but taken as 0.1 eV. The transitions between bands are smeared by 0.1 eV, and their lifetimes, which would smooth peaks and dips, are left out.", "A reflectance is a flat surface's at normal incidence, and the colour is that of its mirror reflection in daylight. They and ε are means over polarisations. The film is free-standing and has that mean ε, and the sunlight is AM1.5G. The sphere is far smaller than the wavelength, and a value for a range is a mean over photon energy.", "The lowest plasmon is taken as the first energy at which ε₁ rises through zero with an ε₂ under 2, or under 5 if that zero is sharp. The strongest peak of energy loss can lie far higher. Over 8 eV ε₁ often grazes zero, so the plasmon can be many eV wide, and another zero could have counted. Its energy hasn't been tested against measurement."], "values": {"unscreened_plasma_energy_of_free_electrons_eV": 2.94, "least_unscreened_plasma_energy_over_polarisations_eV": 2.37, "polarisation_of_plasmon_and_onset": "along c", "lowest_plasmon_eV": 14.32, "interband_onset_eV": null, "reflectance_percent": {"450 nm": 37, "550 nm": 47, "633 nm": 51, "650 nm": 52}, "permittivity_at_633_nm": {"ε1": -1.8, "ε2": 13}, "interband_ε2": {"0.5 eV": 68, "0.75 eV": 34, "1 eV": 20, "1.25 eV": 16, "1.5 eV": 18, "2 eV": 13, "3 eV": 7.7, "5 eV": 6.6}, "plasmonic_quality_−ε1/ε2_at_633_nm": 0.13, "colour_CIELAB": {"L*": 74, "a*": -1, "b*": 10, "C*": 10}, "sunlight_absorbed_by_an_opaque_piece_percent": 48, "daylight_through_a_10_nm_film_percent": 36, "width_of_hyperbolic_range_eV": 0.0, "absorption_of_a_small_sphere_in_water_um2_per_um3": {"400 to 700 nm": 24, "700 to 1350 nm": 7.9}, "mean_interband_ε2_from_800_to_2500_nm": 27}, "structure": {"cell": {"a": 10.421, "b": 13.958, "c": 5.715}, "sites": [["Sr", "8f", 0, 0.1417, 0.4669], ["Pd", "4a", 0, 0, 0], ["Pd", "8e", 0.25, 0.0248, 0.25], ["Pd", "8e", 0.25, 0.2283, 0.25], ["Si", "16g", 0.1728, 0.1241, 0.9362]], "relaxed_in": "r²SCAN", "starting_structure": "a guess, made by putting other elements into another crystal's structure, and relaxing or resizing it with learned potentials"}, "ground_state": {"method": "r²SCAN", "program": "dft", "energy_above_hull_meV_per_atom": 0, "magnetic_order": "none"}, "notes_on_the_results": {"notes": ["The free electrons' plasma energy is 2.94 eV (2.4 along a, 2.5 along b and 3.8 along c). The plasmon is given for light polarised along c, where the crystal conducts best. That polarisation's ε₁ first rises through zero at 2.64 eV, but with an ε₂ of 6.0 that is too damped to count as a plasmon. The lowest zero that is sharp, or has little loss, is the plasmon at 14.32 eV.", "For light polarised along c, the ε₂ of the transitions between bands is already over 1 at 0.3 eV, the lowest energy that is looked at, so no onset is given. A clear window, in which it stays under 1 just above the plasmon, is looked for only where the plasmon lies under 5 eV.", "At 633 nm, by axis, ε is −1.4 + 11i along a, 0.83 + 18i along b and −4.7 + 12i along c. Depending on the polarisation, it reflects 47% along a, 51% along b and 55% along c, a contrast of 8 points.", "The absorption of a small sphere of it in water has no strong, clear peak between 0.5 and 5 eV, but rises to 62 μm² per μm³ by 5 eV. The sphere's plasmon needs ε₁ near −3.5 and a small ε₂.", "From 3.99 eV to 5.70 eV, ε₁ is negative for one polarisation and positive for another, and that is the widest of several such stretches. But to count as hyperbolic it has to be larger in size than ε₂ in both, and no such range is 0.05 eV wide. Within that stretch it comes nearest at 4.68 eV, where ε is 2.3 + 6.5i along a, −1.7 + 6.7i along b and 1.5 + 7.1i along c."]}, "run_times": {"this_property": ["r²SCAN single point with independent-particle optics (22 atoms, 180 k-points, 45-point k-mesh for the optics, 319 bands, k·p interpolation between the k-points): 54 s on 16 vCPUs (AMD EPYC)."]}}